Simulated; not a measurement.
{"formula": "In4Bi3", "space_group": "R-3", "property": "plasma frequency and Fermi velocity", "method": {"name": "r²SCAN+rVV10", "program": "The DFT code and BoltzTraP2 26.3.1", "known_error": "In our tests on 28 metals, its plasma frequencies missed the measured ones by 13% in the median and were mostly too high, most of all in the magnets Fe and FeSn, at 1.7 and 2.6 times the measured."}, "notes": ["BoltzTraP2 interpolated the bands from 5094 irreducible k-points. The sums over the Fermi surface are at 300 K, without spin–orbit coupling. The plasma frequency is Drude's, unscreened. All electrons are taken to have one mean free path λ, which isn't calculated. Correlations that make electrons heavier are left out."], "caution": "The crystal's structure or ground state is in some doubt; see the notes after the results.", "values": {"plasma_frequency_eV": 4.35, "rms_fermi_velocity_1e5_m_per_s": 7.09, "resistivity_times_mean_free_path_1e-16_ohm_m2": 19.7, "lowest_plasma_frequency_eV": 3.46, "highest_plasma_frequency_eV": 4.73, "resistivity_times_mean_free_path_along_best_axis_1e-16_ohm_m2": 17.2, "resistivity_times_mean_free_path_along_worst_axis_1e-16_ohm_m2": 27.3}, "structure": {"cell": {"a": 12.979, "c": 8.515}, "sites": [["In", "3a", 0, 0, 0], ["In", "3b", 0, 0, 0.5], ["In", "18f", 0.08, 0.3149, 0.1384], ["Bi", "18f", 0.028, 0.1963, 0.7505]], "relaxed_in": "r²SCAN+rVV10", "starting_structure": "a calculated one from the Alexandria database"}, "ground_state": {"method": "r²SCAN+rVV10", "program": "dft", "energy_above_hull_meV_per_atom": 63, "magnetic_order": "none"}, "notes_on_the_results": {"notes": ["The plasma frequency is 4.73 eV in the ab plane and 3.46 along c, with a root mean square of 4.35. On their own k-mesh, these sums have 0.43 states per eV and atom at the Fermi level.", "The resistivity times λ is 17.2 × 10⁻¹⁶ Ω m² in the ab plane and 27.3 along c, with a harmonic mean of 19.7.", "The remaining notes are on the crystal's structure and ground state.", "The crystal's relaxation moved far from the starting structure."]}, "run_times": {"this_property": ["r²SCAN+rVV10 single point with band energies, 15 runs (14 atoms, 5×5×5 k-mesh): from 7 s (bands at 40 k-points) to 2.5 min (bands at 1,274 k-points) on 16 vCPUs, summing to 14 min.", "BoltzTraP2, band interpolation and Boltzmann transport, 5 runs (14 atoms, 11 bands): from 6 s (40 irreducible k-points) to 18 s (1,850 irreducible k-points) on 4 vCPUs (AMD EPYC), summing to 49 s.", "BoltzTraP2, band interpolation and Boltzmann transport (14 atoms, 11 bands, 5,094 irreducible k-points): 85 s on 32 vCPUs (AMD EPYC).", "Together these used 4.4 vCPU-hours."]}}